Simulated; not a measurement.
{"formula": "Ba3CaSe4", "space_group": "Cmmm", "property": "Seebeck coefficient against doping and temperature", "of": {"carriers": "electrons"}, "method": {"name": "Boltzmann equation at a constant relaxation time, on HSE06's bands with spin–orbit coupling, as our own script fitted them to its levels and r²SCAN's", "program": "The DFT code and BoltzTraP2 26.3.1", "known_error": "In our only tests with gaps over 1 eV in r²SCAN, on three oxides and TiCoSb, whose gaps reach 2.2 eV, it fell short of all 14 measured coefficients, typically by a third."}, "notes": ["BoltzTraP2 interpolated the bands from 259 k-points that symmetry leaves distinct, and misses further points near the edges by about 1 meV.", "Each mass is that of one parabolic band with as many electrons and the same conductivity or Seebeck coefficient.", "The values without an axis are for grains of all orientations side by side.", "While one sign of carrier conducts, the coefficient depends on how the relaxation time changes with energy, and not on its length. The second set of values has scattering in proportion to the density of states, which in doped crystals missed measurements by more, nearly always falling short, and sometimes had the wrong sign.", "The highest power factor is sought among the dopings of 10¹⁷ to 10²¹ per cm³ that give the coefficient the carriers' own sign, and leave the Fermi level within 0.5 eV of the gap.", "Doping only moves the Fermi level in the static crystal's bands, which is crude at 10²¹ per cm³. Phonon drag and polarons are left out, and whether the crystal can be so doped or so heated isn't calculated.", "The remaining notes are on the crystal's structure and ground state.", "The gap in r²SCAN+rVV10 is typically 20 to 30% too narrow, by our tests."], "structure": {"cell": {"a": 9.125, "b": 12.893, "c": 4.561}, "sites": [["Ba", "2a", 0, 0, 0], ["Ba", "4f", 0.25, 0.25, 0.5], ["Ca", "2b", 0.5, 0, 0], ["Se", "4h", 0.2667, 0, 0.5], ["Se", "4i", 0, 0.2593, 0]], "relaxed_in": "r²SCAN+rVV10", "starting_structure": "a calculated one from the Alexandria database"}, "values": {"net_doping_per_cm3": [1e+18, 1e+19, 1e+20, 1e+21], "seebeck_coefficient_microvolt_per_K": {"300 K": [-465, -276, -121, -31], "600 K": [-577, -381, -196, -62], "900 K": [-636, -438, -246, -89]}, "seebeck_coefficient_with_scattering_by_density_of_states_microvolt_per_K": {"300 K": [-363, -185, -77, -19], "600 K": [-496, -303, -141, -38], "900 K": [-567, -371, -190, -57]}, "seebeck_coefficient_by_axis_microvolt_per_K": {"a": {"300 K": [-475, -285, -124, -31], "600 K": [-582, -385, -198, -61], "900 K": [-638, -440, -248, -89]}, "b": {"300 K": [-452, -265, -118, -31], "600 K": [-570, -374, -192, -61], "900 K": [-631, -433, -243, -89]}, "c": {"300 K": [-473, -283, -123, -32], "600 K": [-581, -384, -199, -62], "900 K": [-638, -441, -248, -90]}}, "conductivity_over_relaxation_time_1e18_per_ohm_m_s": {"300 K": [0.064, 0.63, 6.3, 61], "600 K": [0.063, 0.63, 6.3, 61], "900 K": [0.063, 0.63, 6.2, 60]}, "conductivity_over_relaxation_time_by_axis_1e18_per_ohm_m_s": {"a": {"300 K": [0.057, 0.58, 6.1, 60], "600 K": [0.06, 0.6, 6.1, 60], "900 K": [0.061, 0.61, 6.1, 59]}, "b": {"300 K": [0.075, 0.73, 6.8, 62], "600 K": [0.069, 0.68, 6.7, 62], "900 K": [0.066, 0.66, 6.5, 61]}, "c": {"300 K": [0.058, 0.59, 6.1, 61], "600 K": [0.06, 0.6, 6.1, 60], "900 K": [0.061, 0.61, 6.1, 60]}}, "fermi_level_above_the_conduction_band_bottom_eV": {"300 K": [-0.06, 0.0, 0.1, 0.38], "600 K": [-0.2, -0.07, 0.07, 0.37], "900 K": [-0.35, -0.17, 0.03, 0.36]}, "conductivity_mass_in_electron_masses": {"300 K": [0.44, 0.45, 0.45, 0.46], "600 K": [0.45, 0.45, 0.45, 0.46], "900 K": [0.45, 0.45, 0.45, 0.47]}, "seebeck_mass_in_electron_masses": {"300 K": [0.8, 0.84, 0.99, 1.0], "600 K": [0.96, 0.97, 1.0, 1.0], "900 K": [1.0, 1.0, 1.0, 1.0]}, "highest_power_factor_over_relaxation_time_1e10_W_per_m_K2_s": {"300 K": 9.4, "600 K": 28, "900 K": 51}, "doping_at_that_power_factor_per_cm3": {"300 K": 1e+20, "600 K": 3e+20, "900 K": 5e+20}, "seebeck_coefficient_at_that_power_factor_microvolt_per_K": {"300 K": -106, "600 K": -126, "900 K": -131}, "gap_of_these_bands_eV": 2.58}, "ground_state": {"method": "r²SCAN+rVV10", "program": "dft", "energy_above_hull_meV_per_atom": 47, "magnetic_order": "none"}, "notes_on_the_results": {"notes": ["The bands are r²SCAN's, corrected by a fit to HSE06's own levels at 40 k-points. Near the edges the fit misses a point that is left out of it by about 2 meV, on average.", "The bands have a gap of 2.58 eV, against a gap of 2.14 eV in r²SCAN with spin–orbit coupling.", "Within 0.3 eV of their bottom, the conduction bands have minima at the zone-boundary point k = (0, 1, 0.5) (one valley), at Γ (one valley, 0.03 eV higher) and at the zone-boundary point k = (0, 1, 0.5) (one valley, 0.07 eV higher). Here k is in the reciprocal axes of the conventional cell. Valleys with a barrier of under 15 meV between them count as one."]}, "run_times": {"this_property": ["r²SCAN single point, 2 runs (8 atoms): 4 s (32 k-points) and 8 s (128 k-points) on 4 vCPUs (AMD EPYC).", "r²SCAN single point with band energies, 2 runs (8 atoms, 32 k-points): 9 s (bands at 15 k-points) and 22 s (bands at 63 k-points) on 4 vCPUs (AMD EPYC).", "r²SCAN+SOC single point with band energies, 4 runs (8 atoms, 32 k-points): from 10 s (bands at 33 k-points) to 63 s (bands at 114 k-points) on 16 vCPUs, summing to 1.9 min.", "r²SCAN+SOC single point with band energies (8 atoms, 32 k-points, bands at 8 k-points): 39 s on 4 vCPUs (Intel Xeon).", "Gaussian-process model of a hybrid's correction to the bands, 3 runs: 1 to 2 s each on 4 vCPUs (AMD EPYC), summing to 4 s.", "HSE06+SOC single point with band energies, 2 runs (8 atoms, 16 k-points, light settings): 3.0 min (bands at 18 k-points) and 3.2 min (bands at 14 k-points) on 16 vCPUs (Intel Xeon).", "BoltzTraP2, band interpolation and Boltzmann transport (8 atoms, 10 bands, 259 irreducible k-points): 4 s on 4 vCPUs (AMD EPYC).", "BoltzTraP2, band interpolation and search for valleys (8 atoms, 10 bands, 259 irreducible k-points): 2 s on 4 vCPUs (AMD EPYC).", "Together these used 2.3 vCPU-hours."]}}